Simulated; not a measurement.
{"formula": "Y3Al5O12", "space_group": "Ia-3d", "property": "Raman spectrum", "method": {"name": "harmonic modes at Γ, from force constants, Born charges and Raman tensors by perturbation theory in r²SCAN, with Placzek's formula for a powder's areas at 532 nm and 300 K, off resonance", "program": "The DFT code, with our own scripts for the modes, their symmetries and their areas", "known_error": "In our tests on 40 insulators, half of 110 measured Raman lines were met within 1.4%, and nine in ten within 7%; the line of largest area was the one that is measured strongest in 8 of 10 crystals (whose spectra we took from memory), and no efficiency was set against a measured one."}, "notes": ["Strongest means of largest area. Widths aren't calculated, and a narrow line may stand taller.", "The remaining notes are on the crystal's structure and ground state.", "The gap in r²SCAN is typically 20 to 30% too narrow, by our tests."], "structure": {"cell": {"a": 12.01}, "sites": [["Y", "24c", 0.125, 0, 0.25], ["Al", "16a", 0, 0, 0], ["Al", "24d", 0.375, 0, 0.25], ["O", "96h", 0.0307, 0.0504, 0.6489]], "relaxed_in": "r²SCAN", "starting_structure": "a measured one from the Crystallography Open Database"}, "values": {"lines_allowed_by_symmetry": 25, "strongest_line_cm-1": 783, "strongest_line_percent_of_area": 18, "strongest_line_efficiency_1e-9_per_cm_per_sr": 11, "total_efficiency_1e-9_per_cm_per_sr": 62, "lines": [{"frequency_cm-1": 161, "symmetry": "Eg", "area_percent_of_strongest": 40, "kinetic_energy_and_motion": "Y 68%, O 18%"}, {"frequency_cm-1": 260, "symmetry": "T2g", "area_percent_of_strongest": 75, "kinetic_energy_and_motion": "O 62%, Al 31%"}, {"frequency_cm-1": 336, "symmetry": "Eg", "area_percent_of_strongest": 25, "kinetic_energy_and_motion": "O 75%, Y 18%"}, {"frequency_cm-1": 367, "symmetry": "A1g", "area_percent_of_strongest": 77, "kinetic_energy_and_motion": "O 100%"}, {"frequency_cm-1": 399, "symmetry": "Eg", "area_percent_of_strongest": 77, "kinetic_energy_and_motion": "O 83%"}, {"frequency_cm-1": 405, "symmetry": "T2g", "area_percent_of_strongest": 25, "kinetic_energy_and_motion": "O 93%"}, {"frequency_cm-1": 724, "symmetry": "T2g", "area_percent_of_strongest": 30, "kinetic_energy_and_motion": "O 59%, Al 41%; stretches Al–O"}, {"frequency_cm-1": 783, "symmetry": "A1g", "area_percent_of_strongest": 100, "kinetic_energy_and_motion": "O 100%; stretches Al–O"}], "other_lines_cm-1": [141, 215, 240, 293], "optical_modes_by_where_symmetry_allows_them": {"Raman": "3A1g + 8Eg + 14T2g", "infrared": "17T1u", "neither Raman nor infrared": "5A1u + 5A2g + 5A2u + 10Eu + 14T1g + 16T2u"}, "mean_electronic_permittivity": 3.4}, "measured": ["Measured: electronic permittivity 3.5 (garnet)."], "ground_state": {"method": "r²SCAN", "program": "dft", "energy_above_hull_meV_per_atom": 0, "magnetic_order": "none"}, "notes_on_the_results": {"notes": ["Of the 25 lines, 8 are described in full, and 13 of the highest aren't listed at all. What is described has about 81% of the area, and takes in the 8 strongest.", "A separate calculation of its harmonic spectrum, by frozen waves, found no imaginary mode at its own wavevectors."]}, "run_times": {"this_property": ["r²SCAN DFPT Γ-point phonons, permittivity and Born charges with their ground state (80 atoms, 3×3×3 k-mesh): 4.1 min on one H100 GPU.", "r²SCAN DFPT Raman tensors and χ⁽²⁾ with their ground state (80 atoms, 2×2×2 k-mesh, 2×2×2 k-mesh for the field's response in a reduced basis): 17 min on 32 vCPUs (AMD EPYC).", "Together these used 9.2 vCPU-hours and 4.1 min of an H100."]}}